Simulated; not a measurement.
{"material": "amorphous SiO₂/largely crystalline HfO₂ with an oxide layer of 75% Ca and 25% Ra", "family": "dipole layers between amorphous silica and largely crystalline hafnia", "design": {"dopant": "Ca", "codopant": "Ra", "share": 25}, "added_cations_1e14_per_cm2": {"Ca": 5.44, "Ra": 1.81}, "method": "Learned potentials made this structure. NEP89 quenched the two films, and PET-MAD relaxed them, and then, with every mass set to 25 u, melted the middle of the stack at 5000 K, held it at 3200 K for 4.5 ps, cooled it to 1400 K in 9 ps and then to 100 K, and relaxed it. r²SCAN at 500 eV (PAW, Γ point, dipole correction) then relaxed it for up to 12 steps, towards 0.12 eV/Å. Atoms tagged 0 stayed where the potentials put them, and those tagged 2 moved as one body. The undoped stacks' and crystalline oxides' values were calculated beforehand in the DFT code, with the same PAW files. A threshold shift is the vacuum step of a blank, which is the same stack with a layer of HfO₂, less this stack's.", "check_against_measurements": "This method missed its check: for six elements, differences between mean shifts were 0.32 V off, where 0.25 was allowed and predicting no change gives 0.44. That supports a large change's direction, and not its size. The other quantities are unchecked. No measured shift was compared for Ca. No measured shift was compared for Ra.", "limits": "There is no silicon channel, gate metal or fixed charge, and the layer was put at the interface by hand. The potentials have no explicit long-range electrostatics. PET-MAD's energies favour large dipoles more than r²SCAN's do, so it probably exaggerates differences between layers. The slab's free faces can set its gap. The melt's height is fixed by an assumed volume for each oxide, which the added thickness mostly repeats.", "note": "This is one small glass. Its step scatters from glass to glass by 0.6 to 1.2 V, depending on the layer, so only the mean of many is a prediction. A state's shares are as the DFT code divides it among the atoms, and another division would give other shares.", "zero_of_the_shifts": "The blank only adds HfO₂ to HfO₂, which should shift nothing, yet its vacuum step lies 0.26 ± 0.05 V from that of the stack with no layer, for an unknown cause. So the zero of these shifts is unsure by about that much, and those from the blank were mostly more negative than the measured ones.", "threshold_shift_of_all_cells_V": {"mean": -1.107, "standard_error": 0.083, "cells": 127, "mean_from_the_stack_with_no_layer": -0.846}, "r2SCAN": {"vacuum_step_hafnia_less_silica_eV": 0.164, "slab_gap_eV": 3.764, "highest_filled_state_shares": {"O": 0.96, "Si": 0.0, "Hf": 0.04, "Ca": 0.0, "Ra": 0.0}, "lowest_empty_state_shares": {"O": 0.59, "Si": 0.1, "Hf": 0.19, "Ca": 0.06, "Ra": 0.06}, "threshold_shift_V": -0.938, "largest_force_left_eV_per_angstrom": 0.096, "dopants": {"Ca": {"effective_coordination_number": 4.83, "oxygen_bond_angstrom": 2.331, "share_of_its_oxygens_on_Si": 0.44, "share_of_its_oxygens_on_Hf": 0.67}, "Ra": {"effective_coordination_number": 7.0, "oxygen_bond_angstrom": 2.875, "share_of_its_oxygens_on_Si": 0.25, "share_of_its_oxygens_on_Hf": 0.81}}, "Si_O_Si_bridges": 43, "oxygens_on_one_Si": 10, "O_O_bonds": 0}, "structure_from_the_learned_potentials": {"cell_angstrom": [10.5, 10.5, 29.0], "elements": "O O O O O O Si O O O O Si O Si O O O O O O Si Si O O O Si O O Si Si O O Si O O O Si Si O O O Si O Si O Si O O O O O Si Si Si O O Si Si O Si O Si O Si O O O Si O O O Si O O O Hf O O O Hf Hf Hf O O O Hf Hf O O O O O O O O O O O Hf O O Hf O Hf O Hf O O Hf Hf O O Hf O O Hf Hf Hf O O O O O Hf Hf Hf O O O O O O Hf O O O Hf Hf O O Hf Hf O O O O Ca O Ra O Ca O Ca Ca Ra O O O Ca Ca", "tags": "1000110101101101010001000110101111010011010010111001100011011011001000101211222212112122121222211111122121122121211221122221211112122112111222121111111111111111", "positions_angstrom": [[4.039, 5.625, 16.296], [0.661, 9.747, 8.208], [6.392, 0.08, 5.943], [7.056, 6.276, 7.833], [9.314, 0.991, 11.851], [6.558, 4.359, 9.688], [3.548, 4.322, 8.455], [9.46, 8.183, 14.609], [1.014, 5.761, 5.585], [1.574, 9.288, 10.626], [6.65, 7.549, 13.407], [2.032, 4.522, 5.884], [5.063, 3.616, 12.026], [7.516, 8.876, 9.702], [0.21, 8.219, 6.09], [8.826, 1.971, 9.483], [8.786, 9.761, 6.933], [3.257, 5.377, 9.66], [6.623, 9.384, 8.357], [3.448, 2.837, 9.102], [7.683, 5.137, 8.764], [2.266, 8.61, 11.918], [4.848, 4.446, 7.486], [6.923, 8.059, 6.008], [3.56, 4.6, 5.232], [9.937, 6.823, 9.432], [2.034, 4.877, 11.985], [0.083, 6.417, 7.996], [1.524, 10.345, 9.441], [8.781, 2.547, 7.957], [6.889, 7.733, 10.721], [2.912, 6.243, 13.999], [10.194, 7.434, 13.409], [2.958, 7.254, 11.388], [0.452, 0.403, 5.83], [10.296, 3.365, 11.23], [10.4, 6.648, 6.386], [6.131, 1.59, 6.51], [0.72, 6.526, 10.39], [3.65, 8.199, 15.486], [1.228, 3.154, 5.435], [1.82, 5.124, 13.578], [7.602, 1.926, 7.07], [0.953, 1.858, 6.396], [0.304, 5.919, 13.678], [5.069, 4.354, 5.879], [8.759, 5.758, 9.804], [3.312, 9.463, 12.742], [6.878, 0.552, 12.993], [2.431, 1.623, 7.006], [10.278, 2.245, 7.45], [10.047, 1.958, 10.623], [7.697, 0.94, 11.623], [3.51, 1.493, 8.198], [5.62, 2.829, 5.558], [5.017, 1.381, 7.664], [7.365, 6.972, 12.111], [6.414, 4.021, 11.264], [8.871, 6.285, 5.9], [2.227, 5.95, 10.782], [0.815, 1.177, 10.021], [7.275, 6.494, 6.241], [7.159, 5.281, 12.042], [3.036, 6.662, 15.567], [2.263, 4.556, 7.496], [8.531, 4.134, 7.825], [7.422, 10.28, 10.55], [10.399, 9.663, 6.762], [6.222, 5.468, 5.486], [3.064, 0.186, 9.007], [0.93, 8.393, 12.921], [7.186, 9.444, 6.822], [9.757, 6.016, 17.717], [4.101, 10.334, 23.756], [5.397, 9.758, 18.906], [9.228, 5.377, 19.558], [9.337, 2.688, 21.754], [7.597, 7.894, 23.71], [7.603, 10.337, 23.758], [5.848, 3.935, 23.338], [7.818, 2.681, 16.157], [7.6, 1.277, 22.233], [8.017, 0.76, 15.925], [7.839, 3.867, 19.817], [4.098, 2.641, 23.705], [0.81, 0.399, 17.478], [4.103, 6.522, 22.232], [9.35, 0.158, 21.944], [4.541, 6.657, 20.147], [4.098, 5.085, 23.764], [0.621, 1.364, 20.081], [2.343, 2.681, 21.753], [0.603, 5.081, 23.768], [9.345, 7.935, 21.752], [5.852, 0.158, 21.941], [2.86, 10.464, 17.03], [9.334, 0.558, 18.264], [7.809, 8.803, 18.651], [2.012, 3.024, 19.617], [0.574, 8.951, 18.145], [0.32, 6.682, 20.041], [5.853, 9.187, 23.33], [5.846, 2.685, 21.75], [4.18, 5.803, 18.399], [7.598, 5.086, 23.768], [6.028, 2.839, 19.573], [9.014, 3.637, 14.921], [0.593, 2.639, 23.708], [9.347, 3.936, 23.342], [6.166, 7.954, 19.647], [5.852, 5.406, 21.948], [3.997, 2.324, 19.75], [7.6, 6.525, 22.238], [5.47, 4.315, 18.356], [6.194, 3.15, 14.927], [2.354, 9.184, 23.331], [0.604, 6.519, 22.235], [5.573, 2.169, 13.393], [7.523, 1.291, 20.073], [2.359, 7.93, 21.746], [7.593, 2.643, 23.711], [4.107, 7.892, 23.704], [9.351, 5.409, 21.956], [1.095, 7.066, 18.183], [4.1, 1.272, 22.23], [9.276, 2.289, 19.474], [5.981, 9.569, 16.31], [1.743, 3.887, 14.566], [7.662, 6.616, 20.124], [0.608, 7.89, 23.702], [6.402, 1.916, 17.733], [2.352, 5.403, 21.945], [9.351, 9.188, 23.336], [0.513, 0.391, 15.573], [3.028, 7.636, 18.162], [0.601, 10.33, 23.761], [7.171, 10.489, 17.74], [4.252, 9.067, 17.358], [2.43, 4.816, 18.672], [2.348, 0.155, 21.942], [0.599, 1.271, 22.235], [2.349, 3.935, 23.338], [1.486, 2.328, 17.752], [5.853, 7.934, 21.746], [9.055, 8.266, 9.427], [7.235, 2.569, 11.59], [9.635, 9.231, 19.88], [9.062, 3.21, 17.622], [7.577, 6.823, 16.116], [4.235, 1.117, 14.246], [9.273, 10.435, 14.326], [5.605, 7.275, 17.834], [0.296, 4.192, 16.385], [5.292, 9.253, 13.909], [3.854, 2.784, 16.414], [9.019, 7.067, 12.28], [1.543, 6.499, 16.235], [0.116, 3.91, 19.775], [2.41, 10.141, 14.692], [9.306, 4.368, 12.815]]}, "structure_after_r2SCAN": {"cell_angstrom": [10.5, 10.5, 29.0], "elements": "O O O O O O Si O O O O Si O Si O O O O O O Si Si O O O Si O O Si Si O O Si O O O Si Si O O O Si O Si O Si O O O O O Si Si Si O O Si Si O Si O Si O Si O O O Si O O O Si O O O Hf O O O Hf Hf Hf O O O Hf Hf O O O O O O O O O O O Hf O O Hf O Hf O Hf O O Hf Hf O O Hf O O Hf Hf Hf O O O O O Hf Hf Hf O O O O O O Hf O O O Hf Hf O O Hf Hf O O O O Ca O Ra O Ca O Ca Ca Ra O O O Ca Ca", "tags": "1000110101101101010001000110101111010011010010111001100011011011001000101211222212112122121222211111122121122121211221122221211112122112111222121111111111111111", "positions_angstrom": [[4.147, 6.077, 16.212], [0.661, 9.747, 8.208], [6.392, 0.08, 5.943], [7.056, 6.276, 7.833], [9.358, 1.096, 11.829], [6.539, 4.388, 9.652], [3.548, 4.322, 8.455], [9.444, 8.387, 14.53], [1.014, 5.761, 5.585], [1.518, 9.318, 10.594], [6.63, 7.644, 13.378], [2.032, 4.522, 5.884], [5.058, 3.691, 11.937], [7.542, 8.92, 9.701], [0.21, 8.219, 6.09], [8.84, 2.007, 9.483], [8.786, 9.761, 6.933], [3.262, 5.398, 9.637], [6.623, 9.384, 8.357], [3.448, 2.837, 9.102], [7.683, 5.137, 8.764], [2.274, 8.696, 11.882], [4.848, 4.446, 7.486], [6.923, 8.059, 6.008], [3.56, 4.6, 5.232], [9.939, 6.834, 9.433], [2.088, 4.994, 12.009], [0.083, 6.417, 7.996], [1.515, 10.374, 9.43], [8.781, 2.547, 7.957], [6.896, 7.802, 10.709], [2.964, 6.546, 13.912], [10.2, 7.589, 13.386], [2.966, 7.354, 11.291], [0.452, 0.403, 5.83], [10.366, 3.454, 11.147], [10.4, 6.648, 6.386], [6.131, 1.59, 6.51], [0.717, 6.536, 10.383], [3.702, 8.584, 15.354], [1.228, 3.154, 5.435], [1.899, 5.369, 13.587], [7.602, 1.926, 7.07], [0.953, 1.858, 6.396], [0.365, 6.106, 13.651], [5.069, 4.354, 5.879], [8.764, 5.762, 9.796], [3.328, 9.594, 12.636], [6.929, 0.645, 12.935], [2.431, 1.623, 7.006], [10.278, 2.245, 7.45], [10.092, 2.034, 10.599], [7.742, 1.034, 11.573], [3.51, 1.493, 8.198], [5.62, 2.829, 5.558], [5.017, 1.381, 7.664], [7.361, 7.054, 12.11], [6.426, 4.104, 11.238], [8.871, 6.285, 5.9], [2.25, 6.013, 10.763], [0.837, 1.236, 9.969], [7.275, 6.494, 6.241], [7.159, 5.376, 11.986], [3.104, 7.045, 15.464], [2.263, 4.556, 7.496], [8.531, 4.134, 7.825], [7.515, 10.345, 10.507], [10.399, 9.663, 6.762], [6.222, 5.468, 5.486], [3.064, 0.186, 9.007], [0.932, 8.518, 12.861], [7.186, 9.444, 6.822], [9.83, 6.472, 17.646], [4.186, 10.909, 23.646], [5.467, 10.262, 18.732], [9.315, 5.893, 19.506], [9.423, 3.262, 21.644], [7.683, 8.469, 23.6], [7.688, 10.911, 23.648], [5.934, 4.51, 23.228], [7.881, 3.084, 16.032], [7.685, 1.851, 22.123], [8.107, 1.178, 15.769], [7.931, 4.39, 19.642], [4.184, 3.216, 23.595], [0.881, 0.835, 17.316], [4.189, 7.096, 22.122], [9.436, 0.732, 21.834], [4.601, 7.186, 20.044], [4.183, 5.659, 23.654], [0.702, 1.887, 19.99], [2.429, 3.256, 21.643], [0.689, 5.656, 23.658], [9.431, 8.51, 21.643], [5.938, 0.733, 21.831], [2.913, 10.885, 16.86], [9.42, 1.027, 18.147], [7.883, 9.302, 18.545], [2.08, 3.504, 19.492], [0.654, 9.418, 18.022], [0.417, 7.22, 19.94], [5.938, 9.761, 23.22], [5.932, 3.259, 21.64], [4.263, 6.27, 18.313], [7.684, 5.66, 23.658], [6.123, 3.321, 19.45], [9.009, 4.149, 14.82], [0.679, 3.214, 23.599], [9.433, 4.51, 23.233], [6.231, 8.473, 19.545], [5.937, 5.98, 21.838], [4.083, 2.826, 19.63], [7.686, 7.099, 22.128], [5.576, 4.802, 18.251], [6.226, 3.372, 14.792], [2.439, 9.758, 23.221], [0.69, 7.093, 22.126], [5.646, 2.302, 13.329], [7.617, 1.829, 19.981], [2.445, 8.505, 21.636], [7.678, 3.217, 23.601], [4.193, 8.466, 23.594], [9.437, 5.984, 21.846], [1.16, 7.527, 18.073], [4.185, 1.847, 22.121], [9.366, 2.776, 19.341], [6.063, 9.949, 16.14], [1.873, 4.174, 14.617], [7.736, 7.155, 20.018], [0.694, 8.464, 23.592], [6.514, 2.36, 17.617], [2.437, 5.978, 21.836], [9.436, 9.762, 23.226], [0.539, 0.72, 15.423], [3.089, 8.092, 18.025], [0.687, 10.905, 23.651], [7.229, 10.912, 17.569], [4.326, 9.497, 17.22], [2.5, 5.296, 18.555], [2.434, 0.73, 21.832], [0.685, 1.846, 22.125], [2.435, 4.509, 23.228], [1.534, 2.762, 17.645], [5.938, 8.508, 21.636], [9.065, 8.275, 9.404], [7.273, 2.66, 11.54], [9.726, 9.742, 19.753], [9.139, 3.612, 17.476], [7.55, 7.12, 16.092], [4.276, 1.3, 14.129], [9.296, 10.63, 14.264], [5.65, 7.765, 17.758], [0.341, 4.644, 16.337], [5.324, 9.43, 13.83], [3.928, 3.175, 16.378], [9.02, 7.133, 12.27], [1.61, 6.922, 16.118], [0.198, 4.419, 19.627], [2.459, 10.502, 14.55], [9.395, 4.608, 12.685]]}, "run_times": ["melt and quench of 2 cells with the learned potential PET-MAD, 64 runs (160 atoms): 3,443 to 6,582 s each on 4 vCPUs (AMD EPYC, Intel Xeon).", "r²SCAN relaxation, 127 runs (160 atoms): 231 to 2,718 s each on 16 vCPUs (AMD EPYC, Intel Xeon).", "HSE06 single point, 4 runs (160 atoms): 812 to 946 s each on 16 vCPUs (Intel Xeon)."]}